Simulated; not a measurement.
{"formula": "Ti4Ta2In3C3", "space_group": "C2/c", "property": "orbital make-up of the electronic states", "method": {"name": "r²SCAN, with Löwdin's projections of the states", "program": "our DFT code", "known_error": "In our tests on 61 crystals, our DFT code and VASP agreed within 0.05 eV on a centre and 1 point on a share nine times in ten, but another choice of orbitals often changes a share by 10 to 60% of itself, and typically moves a centre by 0.1 eV, or by 0.3 for an early metal's d and 0.7 for a metal's p."}, "notes": ["Our DFT code projects the states on free atoms' orbitals, made orthogonal by Löwdin's method, and our own script averages over energy, so counts and shares are approximate.", "A shell's centre is the mean energy of the middle 80% of its filled states, over all its element's atoms, and its marks are the means around their 10% and 90% points. Its count includes its share of the bonds, so a formally empty shell has one too.", "Energies are from the Fermi level, and states are counted down to −17 eV. A shell may have gaps between its marks, so its centre is a mean and needn't be a level. Weight in a distant band can pull a mark far out, and the centre too.", "Densities of states are of both spins, and are converged to about 5%, except beside narrow peaks and in dips. Those at the Fermi level are averaged over about 0.1 eV, so beside a steep edge they take in its tail.", "The rest of the states lies in shells that aren't named, such as most elements' outer s, or in no orbital, as between the atoms. Most metals' empty p shells aren't projected on, so their neighbours' counts and shares take in part of that weight.", "These states are calculated without spin–orbit coupling, which would split In 5p and Ta 5d."], "values": {"filled_shells": {"Ti 3d": {"electrons_per_atom": 2.8, "centre_eV": -2.49, "lower_mark_eV": -6.6, "upper_mark_eV": -0.5}, "Ta 5d": {"electrons_per_atom": 3.9, "centre_eV": -3.29, "lower_mark_eV": null, "upper_mark_eV": -0.9}, "In 5s": {"electrons_per_atom": 1.1, "centre_eV": -5.84, "lower_mark_eV": -8.9, "upper_mark_eV": -2.3}, "In 5p": {"electrons_per_atom": 2.3, "centre_eV": -3.22, "lower_mark_eV": null, "upper_mark_eV": -1.2}, "C 2p": {"electrons_per_atom": 3.3, "centre_eV": -4.26, "lower_mark_eV": -5.7, "upper_mark_eV": -3.0}}, "states_at_the_fermi_level_per_eV_per_atom": 0.43, "mean_states_per_eV_per_atom_in_ranges_from_the_fermi_level": {"−1.5 to 0 eV": 0.38, "−0.3 to 0 eV": 0.33, "0 to 0.3 eV": 0.48, "0 to 1.5 eV": 0.62}, "shares_at_the_fermi_level_percent": {"Ti 3d": 62, "Ta 5d": 24, "In 5p": 6, "C 2p": 2, "In 5s": 1, "the rest": 5}, "states_at_the_fermi_level_per_eV_per_atom_of_its_element": {"Ti 3d": 0.79, "Ta 5d": 0.62, "In 5s": 0.013, "In 5p": 0.11, "C 2p": 0.028}}, "structure": {"cell": {"a": 9.451, "b": 5.456, "c": 14.483, "beta": 102.58}, "sites": [["Ti", "8f", 0.1101, 0.0797, 0.0802], ["Ti", "8f", 0.2214, 0.0854, 0.4197], ["Ta", "8f", 0.0584, 0.415, 0.92], ["In", "4e", 0, 0.9186, 0.25], ["In", "8f", 0.1673, 0.4159, 0.2494], ["C", "4c", 0.25, 0.25, 0], ["C", "8f", 0.0835, 0.2492, 0.5]], "relaxed_in": "r²SCAN", "starting_structure": "a calculated one from the Open Quantum Materials Database"}, "ground_state": {"method": "r²SCAN", "program": "our DFT code", "energy_above_hull_meV_per_atom": 0, "magnetic_order": "none"}, "notes_on_the_results": {"notes": ["Part of Ta 5d lies far down, among the s bands, which pull its lower mark down to −8.2 eV, so that isn't given as a value.", "Part of In 5p lies far down, among the s bands, which pull its lower mark down to −7.5 eV, so that isn't given as a value.", "Within 1.5 eV of the Fermi level the density of states, per eV and atom and averaged over about 0.1 eV, is highest (0.99) at +1.45 eV. Within 1.5 eV of the Fermi level it is lowest (0.26) at −0.65 eV."]}, "run_times": {"this_property": ["Our DFT code, r²SCAN single point with density of states (24 atoms, 8×8×8 k-mesh, 14×14×14 k-mesh for the density of states): 4.7 min on 16 vCPUs (AMD EPYC)."]}}